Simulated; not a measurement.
{"formula": "C5H12CuIN2S", "space_group": "P-1", "property": "refractive index and optical absorption", "method": {"name": "r²SCAN+rVV10 by independent particles, moved to HSE06's gap, without excitons, local fields, phonons or spin–orbit coupling", "program": "dft", "known_error": "In our tests on 54 crystals with direct gaps over 1.2 eV, it missed the refractive index measured below the gap by 3% on average, while Abbe numbers were about a quarter too high, and absorption near the edge was often only half the measured."}, "notes": ["Local fields would lower the index and the absorption most for light polarised perpendicular to its chains. If p, d or f levels of I form a band edge, spin–orbit coupling mixes them, which can brighten a weak or forbidden transition, though not one that parity forbids, and can shrink the spread between polarisations.", "Coordinates of k are in the reciprocal axes of the conventional cell.", "The remaining notes are on the crystal's structure and ground state.", "r²SCAN binds monovalent Cu in halides too weakly against divalent Cu and the metal, by 0.3 to 0.5 eV for each Cu atom in our tests against measurement. So it makes the real CuCl, CuBr and CuI unstable, and halides with less Cu too stable.", "r²SCAN+rVV10 puts Cu's and Ag's filled d levels too high, so such a compound's gap is typically 0.6 to 1.1 eV too narrow, and can close."], "structure": {"cell": {"a": 5.83, "b": 7.523, "c": 11.265, "alpha": 103.65, "beta": 94.93, "gamma": 89.76}, "sites": [["N", "2i", 0.0206, 0.3124, 0.1802], ["N", "2i", 0.1046, 0.2019, 0.5711], ["H", "2i", 0.0109, 0.969, 0.8256], ["H", "2i", 0.029, 0.4075, 0.8147], ["H", "2i", 0.0589, 0.2531, -0.0095], ["H", "2i", 0.0612, 0.3789, 0.3736], ["H", "2i", 0.2312, 0.8299, 0.7531], ["H", "2i", 0.231, 0.88, 0.9164], ["H", "2i", 0.2406, 0.5105, 0.7468], ["H", "2i", 0.241, 0.5622, 0.9103], ["H", "2i", 0.272, 0.4065, 0.0848], ["H", "2i", 0.2804, 0.1671, 0.0811], ["H", "2i", 0.2793, 0.4701, 0.3017], ["H", "2i", 0.2734, 0.2305, 0.3], ["Cu", "2i", 0.4057, 0.1073, 0.5977], ["C", "2i", 0.088, 0.7919, 0.467], ["C", "2i", 0.1243, 0.8547, 0.8297], ["C", "2i", 0.1343, 0.5299, 0.8235], ["C", "2i", 0.1696, 0.2825, 0.076], ["C", "2i", 0.1705, 0.3512, 0.298], ["S", "2i", 0.3566, 0.7818, 0.5235], ["I", "2i", 0.4166, 0.8146, 0.1743]], "relaxed_in": "r²SCAN+rVV10", "starting_structure": "a measured one from the Crystallography Open Database"}, "values": {"refractive_index_at_long_wavelengths": 1.81, "electronic_permittivity": 3.26, "refractive_index_at_589_nm": 1.85, "refractive_index_at_589_nm_by_polarisation": {"at 4° from b": 1.75, "at 19° from c": 1.76, "at 22° from a": 2.03}, "birefringence_at_long_wavelengths": 0.241, "birefringence_at_589_nm": 0.28, "abbe_number": 24, "onset_of_direct_absorption_at_1_per_μm_eV": 4.48, "onset_above_band_gap_eV": 0.21, "onset_of_direct_absorption_at_10_per_μm_eV": 4.51, "direct_absorption_at_589_nm_per_μm": 0, "efficiency_of_an_ideal_solar_cell_0.5_μm_thick_by_direct_absorption_percent": 0.0}, "ground_state": {"method": "r²SCAN+rVV10", "program": "dft", "energy_above_hull_meV_per_atom": 159, "magnetic_order": "none"}, "notes_on_the_results": {"notes": ["Every transition is moved up by 1.16 eV, which makes the least direct gap 4.45 eV, as in HSE06. The band gap in HSE06 is 4.27 eV, and without phonons nothing is absorbed between the two.", "The transition across r²SCAN+rVV10's least direct gap, at the zone-boundary point k = (0.5, 0, −0.5), is weak: its Kane energy 2|p|²/m is 0.15 eV, as a mean over polarisations. The first transition at that point whose mean Kane energy is 1 eV or more lies 0.09 eV higher. But absorption is strong just above that gap, so the transition across the least direct gap doesn't describe the edge.", "Some polarisation reaches 1 per μm at 4.46 eV, and at 4.77 eV all of them do, a spread of 0.32 eV.", "Up to 11 eV, the mean ε₂, smoothed, has peaks of 2.5 at 4.9 eV, 4.0 at 7.7 eV and 3.6 at 8.6 eV.", "The onsets share the error of HSE06's gap. In our tests on crystals other than halides to which it gave 4 to 6 eV, HSE06 missed 14 measured band gaps by 0.4 eV on average, nearly always too narrow, and 28 edges of absorption by as much, either way.", "The remaining notes are on the crystal's structure and ground state.", "Its volume ends 7% smaller than in the measured structure from which it began. The calculation leaves out thermal and zero-point expansion."]}, "run_times": {"this_property": ["HSE06 single point with band energies (44 atoms, 18 k-points, bands at 3 k-points): 2.8 min on 16 vCPUs (AMD EPYC).", "r²SCAN+rVV10 single point with independent-particle optics, 2 runs (44 atoms, 36 k-points): 17 s (1 k-point for the optics, 64 empty bands) and 5.7 min (112 empty bands) on 16 vCPUs (AMD EPYC).", "Together these used 2.3 vCPU-hours."]}}